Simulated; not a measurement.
{"material": "amorphous In₄₉Zn₂₆Sn₂₅ oxide", "nominal_atomic_percent": {"In": 19.64, "O": 59.92, "Sn": 10.02, "Zn": 10.42}, "how_its_cells_were_made": "The learned potential PET-MAD-S 1.6 cooled 6 melts of about 102 atoms (starting temperature 3400 to 4300 K) at 75 to 96 K/ps, with its pressure corrected to DFT's, to 45% of their starting temperature, and then to 300 K in a few ps. VASP, in r²SCAN+rVV10 without spin, then relaxed each glass's atoms and volume at 0 K. Springs kept the hot anions from pairing. So fast a quench leaves more disorder than a real glass has, and the composition may really crystallise or unmix.", "cell": "Number 1 of 6. One cell's values scatter about the glass's.", "atoms_in_the_cell": {"In": 20, "O": 60, "Sn": 10, "Zn": 10}, "structure": {"method": "A learned potential's quench, last relaxed in r²SCAN+rVV10 by our DFT code.", "cubic_cell_side_angstrom": 10.978, "positions_angstrom": {"In": [[2.15, 2.77, 6.69], [10.03, 6.81, 1.35], [4.64, 1.45, 8.79], [5.26, 1.01, 2.69], [8.24, 3.55, 2.64], [4.83, 4.58, 7.69], [4.01, 8.1, 8.05], [10.13, 9.69, 10.3], [7.49, 2.49, 7.82], [4.89, 9.8, 0.15], [7.45, 9.16, 3.03], [8.94, 3.83, 10.43], [4.67, 4.0, 2.68], [2.45, 1.05, 0.69], [10.32, 0.44, 2.82], [10.52, 10.73, 6.54], [7.81, 5.21, 5.84], [9.09, 8.03, 6.33], [2.3, 6.71, 1.89], [1.09, 3.55, 2.5]], "O": [[8.88, 1.82, 6.23], [2.54, 5.92, 10.88], [5.68, 9.16, 6.56], [3.12, 9.93, 7.32], [10.04, 2.55, 2.93], [8.65, 10.63, 3.79], [5.73, 3.21, 9.07], [3.85, 7.24, 6.16], [5.54, 8.77, 3.76], [4.06, 7.99, 1.13], [5.61, 5.01, 1.06], [2.83, 4.92, 3.0], [8.83, 1.98, 9.29], [0.1, 0.84, 4.87], [8.2, 10.24, 9.73], [2.97, 3.32, 8.68], [0.88, 8.01, 1.01], [2.63, 7.64, 3.73], [10.71, 8.94, 5.42], [2.0, 3.12, 0.65], [6.3, 0.67, 7.59], [0.47, 5.47, 1.96], [1.01, 1.06, 7.67], [9.42, 10.84, 1.0], [3.9, 2.27, 3.88], [1.18, 5.78, 8.71], [4.79, 6.26, 9.01], [1.3, 3.14, 4.6], [6.42, 2.95, 3.36], [9.42, 6.07, 6.83], [10.91, 3.57, 9.9], [7.91, 8.05, 8.12], [8.47, 10.1, 6.66], [0.09, 3.46, 6.94], [3.12, 10.45, 4.49], [7.9, 4.76, 8.9], [6.58, 10.55, 1.63], [2.45, 8.55, 9.41], [8.3, 7.57, 2.1], [1.28, 1.15, 2.4], [1.24, 6.15, 5.53], [8.72, 5.03, 1.16], [7.66, 7.31, 4.91], [3.94, 1.57, 6.72], [6.42, 3.58, 6.4], [0.02, 9.56, 8.29], [0.85, 10.95, 10.51], [5.08, 5.76, 4.25], [3.51, 4.28, 6.14], [9.01, 4.26, 4.52], [4.53, 2.37, 1.21], [5.9, 0.69, 10.37], [5.9, 0.58, 4.77], [3.34, 0.31, 9.87], [5.41, 9.16, 9.22], [7.69, 2.55, 0.73], [3.79, 10.69, 1.73], [6.27, 6.16, 6.95], [6.68, 7.19, 10.71], [10.08, 7.52, 10.23]], "Sn": [[3.09, 5.79, 4.88], [5.69, 7.45, 5.28], [1.81, 10.46, 8.79], [6.98, 6.52, 8.91], [7.01, 9.85, 8.15], [1.12, 7.27, 10.05], [4.43, 10.7, 5.94], [10.31, 2.79, 5.11], [1.8, 4.24, 9.99], [7.72, 0.6, 0.18]], "Zn": [[7.11, 6.24, 1.32], [2.22, 1.16, 4.1], [7.76, 0.44, 5.33], [5.31, 2.57, 5.21], [5.8, 3.21, 0.06], [3.74, 9.14, 3.0], [1.21, 8.02, 4.94], [4.7, 6.53, 0.02], [10.63, 2.22, 8.52], [0.22, 5.46, 7.02]]}}, "density": {"method": "The volume that VASP's r²SCAN+rVV10 gave after the learned potential's quench.", "known_error": "It was 4% from the measured density (root mean square) in 45 oxide glasses and dense films.", "g_per_cm3": 6.4}, "thermal_conductivity": {"method": "Calculated by the harmonic theory of Allen and Feldman, in r²SCAN+rVV10 without spin, by our plane-wave PAW DFT code. That relaxed the cell's atoms again at its volume, to 0.003 eV/Å, and found its force constants by perturbation theory, at 500 eV and Γ. They were interpolated to 4×4×4 wavevectors, with the long-ranged forces of the Born charges. A mode's diffusivity sums its couplings to the others by the heat flux, and we gave that sum's delta function a Gaussian's standard deviation of 0.99 meV, which is four spacings of the lower half of the modes. The modes have Bose–Einstein statistics, and the structure is frozen at every temperature. Anharmonicity, the long free paths of sound waves, any electrons' heat and a film's interfaces are left out.", "known_error": "It usually reads low, and it failed its check on films. For about 55 bulk oxide glasses at room temperature, it gave a median 0.8 of the measured value, and 0.65 to 1.1 for eight in ten. About a quarter of those were measured as diffusivities, which we multiplied by our own heat capacities. For 19 oxide and nitride films the median was 0.8 too, but that range was 0.5 to 1.6, and it predicted the changes between one laboratory's films no better than assuming none. In–Zn and In–Ga–Zn oxides read 0.45 to 0.75, and no oxide of Hf or Zr could be checked. Other temperatures are nearly unchecked, and the cold values can be much lower still, as Si₃N₄'s was at 100 K.", "at_300_k_w_per_m_k": 0.744, "along_x_y_and_z_at_300_k_w_per_m_k": [0.717, 0.715, 0.8], "by_temperature_w_per_m_k": {"100 K": 0.426, "150 K": 0.554, "200 K": 0.642, "250 K": 0.703, "300 K": 0.744, "400 K": 0.794, "500 K": 0.821, "600 K": 0.836}}, "dielectric_response": {"method": "Perturbation theory in r²SCAN+rVV10 by our DFT code, on a shifted 2×2×2 mesh, with the ions' part from the harmonic modes at Γ. One soft mode can dominate that part in a cell.", "known_error": "These weren't themselves checked against measurements. In 356 oxide cells both constants were a median 2% above those of a method in VASP, whose static constant erred by about 25% against measured oxides. That one was 1.6 to 1.8 times too high for five of nine films with much La or Zr, and only 0.4 to 0.6 of the four highest measured constants, those of Nb₂O₅, SrTa₂O₆, LaLuO₃ and a bismuth borate.", "electronic_dielectric_constant": 4.35, "static_dielectric_constant": 14.7, "mean_born_charges_e": {"In": 3.26, "O": -2.09, "Sn": 3.88, "Zn": 2.13}}, "run_times": ["r²SCAN+rVV10 relaxation, perturbation theory with a field and Allen–Feldman sums in our DFT code (100 atoms): 751 s on 16 vCPUs (AMD EPYC)."]}